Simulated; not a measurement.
{"formula": "Ni8Ge2Si", "space_group": "Immm", "property": "relaxed structure and formation energy", "method": {"name": "r²SCAN", "program": "dft", "known_error": "On alloys and other crystals with few anions or none in our tests, it missed measured formation enthalpies by 0.05 eV per atom and volumes by 1.5% on average. Its competing phases and elements may have used any of our builds. Put on one zero, their energies agreed within 0.13 meV per atom in nine of ten, but about one magnetic run in fifty ended in another state."}, "notes": ["A learned potential took the relaxation's first steps, and DFT finished it. No distortion of lower symmetry was looked for, except any that an order of spins or orbitals brings, so the crystal may be unstable against one.", "The hull is built from a list of measured and predicted phases of these elements, in the same method. Most of those were relaxed by a learned potential and then loosely by DFT, which in a few left the potential's cell as it was.", "In our tests the cohesive energies of 22 transition metals missed by 0.4 eV per atom on average, and a compound carries its elements' errors in proportion.", "The states at the Fermi level are averaged over about 0.1 eV.", "A label such as Ni1 counts that element's sites, in the structure's order.", "The formation energy is relative to ferromagnetic fcc Ni, diamond Ge and diamond Si.", "Our list of phases has no other structure of this formula, so none was compared."], "values": {"formation_energy_eV_per_atom": -0.276, "energy_above_hull_meV_per_atom": 48, "cohesive_energy_eV_per_atom": 4.79, "band_gap_eV": 0.0, "states_at_fermi_level_per_eV_per_atom": 0.42, "unenhanced_sommerfeld_coefficient_mJ_per_K2_per_mol_of_atoms": 0.98, "density_g_per_cm3": 8.56, "volume_Å3_per_atom": 11.34, "magnetic_order": "none", "dimensions_of_bonding": 3, "is_polar": false, "nearest_neighbours_Å": {"Ni–Ge": 2.35, "Ni–Si": 2.41}, "neighbours": {"Ni1": "2 Ge at 2.35 Å, 7 Ni (2 at 2.43, 4 at 2.51 and 1 at 2.77 Å) and 2 Si at 2.57 Å", "Ni2": "2 Si at 2.43 Å, 8 Ni (2 at 2.43, 4 at 2.48 and 2 at 2.53 Å) and 2 Ge at 2.59 Å [cuboctahedron]", "Ni3": "3 Ge (2 at 2.38 and 1 at 2.41 Å), 1 Si at 2.41 Å and 7 Ni at 2.48 to 2.63 Å", "Ge": "10 Ni at 2.35 to 2.59 Å", "Si": "12 Ni (4 at 2.41, 4 at 2.43 and 4 at 2.57 Å) [cuboctahedron]"}, "shortest_distances_of_other_pairs_Å": {"Ge–Si": 3.45, "Ge–Ge": 3.63, "Si–Si": 3.63}, "lowest_mixture_of_other_formulas": [{"formula": "Ni3Ge", "space_group": "Pm-3m", "share_of_atoms": 0.485, "formation_energy_eV_per_atom": -0.244, "structure_is_from": "the Materials Project"}, {"formula": "Ni6Ge2Si", "space_group": "P-62m", "share_of_atoms": 0.273, "formation_energy_eV_per_atom": -0.363, "structure_is_from": "OQMD"}, {"formula": "Ni3Si", "space_group": "Pm-3m", "share_of_atoms": 0.242, "formation_energy_eV_per_atom": -0.437, "structure_is_from": "the Materials Project"}], "energy_above_that_mixture_meV_per_atom": 48}, "structure": {"cell": {"a": 3.633, "b": 6.412, "c": 10.706}, "sites": [["Ni", "4g", 0, 0.2838, 0], ["Ni", "4i", 0, 0, 0.1505], ["Ni", "8l", 0, 0.2376, 0.3386], ["Ge", "4j", 0.5, 0, 0.3223], ["Si", "2b", 0, 0.5, 0.5]], "relaxed_in": "r²SCAN", "before_relaxation": {"source": "a calculated one from the Alexandria database", "space_group": "Immm", "cell": {"a": 3.695, "b": 6.505, "c": 10.736}, "sites": [["Ni", "4g", 0, 0.2906, 0], ["Ni", "4i", 0, 0, 0.1464], ["Ni", "8l", 0, 0.2349, 0.3397], ["Ge", "4j", 0.5, 0, 0.3187], ["Si", "2b", 0, 0.5, 0.5]]}}, "notes_on_the_results": {"notes": ["The relaxed crystal is itself among the listed phases, one from Alexandria.", "No lower state came from starting with parallel spins."]}, "run_times": {"relaxation_and_ground_state": ["The learned potential PET-OMat, first guess at the structure, which DFT may not use (11 atoms): 9 s on 4 vCPUs (AMD EPYC).", "r²SCAN single point, 5 runs (11 atoms): from 12 s (240 k-points, light settings) to 32 s (768 k-points) on 4 vCPUs (AMD EPYC), summing to 1.7 min.", "r²SCAN relaxation, 2 runs (11 atoms): 12 s (300 k-points, 6 steps) and 20 s (768 k-points, 5 steps) on 16 vCPUs (AMD EPYC).", "r²SCAN single point with band energies (11 atoms, 432 k-points, bands at 281 k-points): 14 s on 16 vCPUs (AMD EPYC).", "Together these used 20 vCPU-minutes."]}}